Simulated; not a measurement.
{"formula": "BaGd2Te4", "space_group": "Pnma", "property": "Mössbauer parameters", "of": {"nucleus": "155Gd"}, "method": {"name": "r²SCAN+rVV10", "program": "dft", "known_error": "In our tests its isomer shifts missed 17 measured ones by 0.02 mm/s on average, of a range of 0.7."}, "notes": ["The parameters are for atoms at rest. Velocities are for the γ ray of 86.5 keV. The coupling is eQVzz, for the ground level's tabulated quadrupole moment Q of +1270 mb (Stone, IAEA, INDC(NDS)-0833, 2021). A site's number counts its element's sites in the structure's order.", "The isomer shift is against a source in SmPd₃, from the density at the nucleus by a straight line that is fitted to the measured shifts of 17 sites. Thirteen of those sites are in closely related silicides, and none is in an oxide. In our tests on three metals, Vzz was 0.4 to 1.6 times the measured one.", "Spin–orbit coupling is left out, which can move the gradients at and beside Gd and Te. In our tests it moved some heavy elements' by next to nothing, and Bi's in Bi₂Se₃ by over half.", "The gradients are those of the magnetic state, whose order, uneven filling of the orbitals or slight distortion can give a site a gradient or an asymmetry that the structure's symmetry forbids.", "Where the asymmetry is near 1, the signs and Vzz's axis say little.", "The remaining notes are on the crystal's structure and ground state.", "Without spin–orbit coupling, a narrow gap in r²SCAN+rVV10 of a compound of Sb, Te, Hg or Tl can be too wide as well as too narrow.", "With spin–orbit coupling a gap in r²SCAN+rVV10 is usually too narrow, so it needn't be nearer the real one than the gap without.", "r²SCAN+rVV10 can choose the wrong magnetic order, or give one to a crystal that really has none."], "caution": "The crystal's structure or ground state is in some doubt; see the notes after the results.", "structure": {"cell": {"a": 13.74, "b": 4.492, "c": 16.298}, "sites": [["Ba", "4c", 0.2396, 0.25, 0.1683], ["Gd", "4c", 0.0616, 0.25, 0.3908], ["Gd", "4c", 0.081, 0.25, 0.9031], ["Te", "4c", 0.0901, 0.25, 0.5777], ["Te", "4c", 0.2944, 0.25, 0.8355], ["Te", "4c", 0.3708, 0.25, 0.5288], ["Te", "4c", 0.4742, 0.25, 0.2838]], "relaxed_in": "r²SCAN+rVV10", "starting_structure": "a measured one from the Crystallography Open Database"}, "values": {"sites": {"Gd1": {"isomer_shift_mm_per_s": 0.52, "quadrupole_coupling_mm_per_s": -1.24, "Vzz_1e21_V_per_m2": -2.82, "asymmetry": 0.79, "Vzz_axis": "at 19° to its shortest bond (to Te)"}, "Gd2": {"isomer_shift_mm_per_s": 0.52, "quadrupole_coupling_mm_per_s": -0.11, "Vzz_1e21_V_per_m2": -0.25, "asymmetry": 0.97, "Vzz_axis": "at 49° to its shortest bond (to Te)"}}, "mean_isomer_shift_mm_per_s": 0.52}, "ground_state": {"method": "r²SCAN+rVV10", "program": "dft", "energy_above_hull_meV_per_atom": 0, "magnetic_order": "antiferromagnetic", "kind_of_order_is_decided_in_this_method": false}, "notes_on_the_results": {"notes": ["No hyperfine field is given, since in our tests at Eu and Gd its contact part was 3 to 8 times the whole measured field.", "The remaining notes are on the crystal's structure and ground state.", "The magnetic order is undecided, since the lowest states are too close to rank with confidence.", "The gap depends on the order: in r²SCAN+rVV10 and on the same k-points, another state, with a net moment of 3.5 μB per formula unit, has a gap that is 0.06 eV narrower.", "The ground state's band edges weren't searched for again with spin–orbit coupling, so its gap with that may be too wide."]}, "run_times": {"this_property": ["r²SCAN+rVV10 single point with electric field gradients (28 atoms, 60 k-points, spin-polarised): 4.9 min on 16 vCPUs (AMD EPYC)."]}}